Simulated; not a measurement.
{"formula": "EuAuIn4", "space_group": "Cmcm", "property": "surface energy and work function", "of": {"face": "(0 1 0)", "terminations": ["half a plane of In, with In at 1.08 Å beneath it as cut", "half a plane of In, with In at 1.08 Å beneath it as cut"]}, "method": {"name": "r²SCAN on a slab", "program": "dft", "known_error": "In our r²SCAN tests on four faces of Fe and Ni, work functions were 0.25 to 1.0 eV too low, and Fe's mean surface energy matched measurement; other magnets' are untested."}, "notes": ["The slab was started in the crystal's magnetic order, and no other was tried at the face.", "The surface stress is rough: in our test on one face of a metal, it went from 0.8 to 1.9 N/m with the mesh and the thickness.", "The moments are sizes, for each element's outermost atoms, however deep those lie. Each is within a sphere whose radius is about 0.4 of its atom's shortest bond, so a change in that bond at the face changes the value by that alone.", "The cut leaves half of one plane on each side, and a face that ends in a whole plane can have very different values.", "The cut breaks 17.2 Eu–In (3.21 to 3.66 Å) and 17.2 In–In (3.09 to 3.17 Å) bonds per nm², for the two new faces together.", "The slab's two sides end in the same planes, but their atoms may lie differently, so its energy and stress are their means, and any pair of numbers has one for each.", "The slab is bare and stoichiometric. A learned potential (PET-OMat) chose its cut and starting positions, from which r²SCAN relaxed it, with its middle held. A reconstruction may have been missed, and no other thickness was tried.", "The values leave out spin–orbit coupling.", "The remaining notes are on the crystal's structure and ground state.", "r²SCAN puts Eu's filled 4f levels too high, which narrows the gap of a compound of divalent Eu or closes it, and its volume can be 5% too small.", "r²SCAN can choose the wrong magnetic order in a metal."], "structure": {"cell": {"a": 4.609, "b": 17.122, "c": 7.577}, "sites": [["Eu", "4c", 0, 0.3758, 0.25], ["Au", "4c", 0, 0.7252, 0.25], ["In", "4a", 0, 0, 0], ["In", "4c", 0, 0.5632, 0.25], ["In", "8f", 0, 0.1792, 0.0485]], "relaxed_in": "r²SCAN", "starting_structure": "a measured one from the Crystallography Open Database", "slab": {"atoms": 48, "thickness_A": 17.1, "surface_cell": {"a": 8.87, "b": 8.87, "gamma": 117.4}}}, "values": {"mean_surface_energy_J_per_m2": 0.71, "work_function_eV": [4.11, 4.27], "mean_tensile_surface_stress_averaged_over_directions_N_per_m": 0.9, "outer_atoms_move_out_from_slab_middle_A": [{"In": -0.27}, {"In": -0.13}], "moment_within_spheres_of_topmost_atoms_μB": [{"Eu": 6.93}, {"Eu": 6.93}], "their_moment_within_spheres_in_the_crystal_μB": [{"Eu": 6.87}, {"Eu": 6.87}]}, "ground_state": {"method": "r²SCAN", "program": "dft", "energy_above_hull_meV_per_atom": 0, "magnetic_order": "antiferromagnetic"}, "notes_on_the_results": {"notes": ["Another cut of this face gives 0.72 J/m², as the mean of its two sides.", "Another cut of this face gives 0.8 J/m²."]}, "run_times": {"this_property": ["The learned potential PET-OMat, first guess at the structure, which DFT may not use (24 atoms): 9 s on 4 vCPUs (AMD EPYC).", "The learned potential PET-OMat, screening and relaxations of candidate slabs, 3 runs (at most 96 atoms): from 78 s (1 face) to 4.7 min (12 faces) on 16 vCPUs, summing to 7.7 min.", "r²SCAN relaxation in a fixed cell, 7 runs (spin-polarised, cell with vacuum): from 7.2 min (48 atoms, 20 k-points, 7 steps) to 15 min (48 atoms, 20 k-points, 6 steps) on 16 vCPUs (Intel Xeon), summing to 75 min.", "r²SCAN single point, 10 runs (spin-polarised): from 2.9 min (48 atoms, 42 k-points, cell with vacuum) to 27 min (24 atoms, 460 k-points) on 16 vCPUs, summing to 98 min.", "Together these used 48 vCPU-hours.", "These runs were for 7 cuts of its faces together."]}}